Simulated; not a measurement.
{"formula": "Y10OsAl3", "space_group": "P6_3/mmc", "property": "Bader charges", "method": {"name": "r²SCAN, with Bader's analysis of the density", "program": "our DFT code", "known_error": "In our tests on over 100 crystals, our DFT code's and VASP's mean charges of an element differed by 0.01 e in the median, and by about 0.3 e at most, in perchlorates, where our DFT code's match a calculation with all the electrons."}, "notes": ["Sites are numbered by element in the order of the structure's list, and are given only where an element's atoms differ by 0.05 e or more.", "A Bader charge is not an oxidation state: in a salt it's usually smaller, and in an alloy it also counts how the atoms share the space.", "Our own script averages the atoms' charges, and gives any maximum of the density on a bond between two like atoms of a non-metal or metalloid to those atoms.", "Electrons between the atoms, as in an electride, count as an atom's unless the density has a maximum there.", "The values leave out spin–orbit coupling."], "values": {"mean_charges_e": {"Y": 1.0, "Os": -3.36, "Al": -1.92}, "charges_of_unlike_sites_e": {"Y1": 1.09, "Y2": 0.7, "Y3": 1.13}, "mean_basin_volumes_Å3": {"Y": 22.8, "Os": 39.3, "Al": 36.6}, "electrons_outside_the_atoms_per_formula_unit": 0.89}, "structure": {"cell": {"a": 9.602, "c": 9.666}, "sites": [["Y", "2a", 0, 0, 0], ["Y", "6h", 0.5394, 0.0788, 0.25], ["Y", "12k", 0.208, 0.416, 0.06], ["Os", "2c", "1/3", "2/3", 0.25], ["Al", "6h", 0.8882, 0.7764, 0.25]], "relaxed_in": "r²SCAN", "starting_structure": "a calculated one from the Materials Cloud three-dimensional crystals database, as copied in the data set Massive Atomic Diversity"}, "ground_state": {"method": "r²SCAN", "program": "our DFT code", "energy_above_hull_meV_per_atom": 0, "magnetic_order": "none"}, "notes_on_the_results": {"notes": ["The density has maxima away from the nuclei, whose 0.89 electrons per formula unit belong to no atom.", "The basins leave out 2% of the cell, where the density is under 0.001 electrons per bohr³ or belongs to no atom."]}, "run_times": {"this_property": ["Our DFT code, r²SCAN single point with Bader charges (28 atoms, 5×5×5 k-mesh): 26 s on 16 vCPUs (AMD EPYC)."]}}